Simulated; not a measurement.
{"formula": "YCu3Al2", "space_group": "P6/mmm", "property": "Bader charges", "method": {"name": "r²SCAN, with Bader's analysis of the density", "program": "our DFT code", "known_error": "In our tests on over 100 crystals, our DFT code's and VASP's mean charges of an element differed by 0.01 e in the median, and by about 0.3 e at most, in perchlorates, where our DFT code's match a calculation with all the electrons."}, "notes": ["A Bader charge is not an oxidation state: in a salt it's usually smaller, and in an alloy it also counts how the atoms share the space.", "Our own script averages the atoms' charges, and gives any maximum of the density on a bond between two like atoms of a non-metal or metalloid to those atoms.", "Electrons between the atoms, as in an electride, count as an atom's unless the density has a maximum there."], "values": {"mean_charges_e": {"Y": 1.65, "Cu": -1.34, "Al": 1.19}, "mean_basin_volumes_Å3": {"Y": 16.0, "Cu": 19.6, "Al": 9.8}}, "structure": {"cell": {"a": 5.261, "c": 3.934}, "sites": [["Y", "1a", 0, 0, 0], ["Cu", "3g", 0.5, 0, 0.5], ["Al", "2c", "1/3", "2/3", 0]], "relaxed_in": "r²SCAN", "starting_structure": "a calculated one from the Open Quantum Materials Database"}, "ground_state": {"method": "r²SCAN", "program": "our DFT code", "energy_above_hull_meV_per_atom": 62, "magnetic_order": "none"}, "notes_on_the_results": {"notes": ["The remaining notes are on the crystal's structure and ground state.", "The crystal lies 62 meV per atom above another structure of this formula, one built by analogy with a form of CeCu₃Al₂, in space group Cmmm."]}, "run_times": {"this_property": ["Our DFT code, r²SCAN single point with Bader charges (6 atoms, 1,300 k-points): 39 s on 4 vCPUs (Intel Xeon)."]}}